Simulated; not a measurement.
{"reaction": "Bi(OMe)3 + NH3 → Bi(NH2)(OMe)2 + MeOH", "what": "Exchange of OMe in trimethoxobismuth with NH3, in the gas", "ligands": {"OMe": "methoxo", "NH2": "amido"}, "about": "Each species is calculated as one uncharged molecule in vacuum, in its lowest form found, whatever its form in a real solid, liquid or vapour. Molecules are chosen to fill series, and some have never been made.", "series": ["Exchange of OMe in M(OMe)3 with NH3, in the gas", "Exchange of X in BiX3 with NH3, in the gas"], "method": {"program": "The DFT code, in Gaussian basis sets, with all electrons and scalar relativity (X2C).", "structures": "Shapes, conformers and spins were searched with the learned potential OrbMol-v2. The lowest few of each spin were then relaxed in PBE0-D3(BJ), which also gave the harmonic vibrations. That used x2c-TZVPPall on C and H, and the energies' basis on other atoms.", "energies": "Single points on those structures, each with a search for lower electronic states, in x2c-TZVPPall (quadruple zeta from K on) with added diffuse functions, and with no counterpoise correction. Open shells are unrestricted, and so is a singlet where that lowers it. Each species has the spin that is lowest in ωB97M-V, which is the main method. ωB97M(2) is a double hybrid.", "CCSD(T)": "On restricted Hartree–Fock orbitals, in x2c-TZVPPall, plus MP2's change on going to x2c-QZVPPall with added diffuse functions. Hf to Hg instead have cc-pwCVTZ-PP and cc-pwCVQZ-PP, with core potentials. The valence is correlated, with any shells just under it, and the rest is frozen. It isn't extrapolated to a complete basis.", "thermal_terms": "An ideal gas at 1 bar, of rigid rotors with PBE0-D3(BJ)'s unscaled harmonic vibrations. The entropy of modes under about 100 cm⁻¹ is damped by Grimme's formula. Only one conformer counts, so entropies and free energies of floppy molecules are rough. All the methods share these terms, and the spin–orbit shift.", "charges_and_bond_orders": "Intrinsic charges and spin populations come from the DFT code's own form of intrinsic atomic orbitals, and bond orders are Wiberg–Mayer indices in similar orbitals.", "spin_orbit_coupling": "Its shift is that of self-consistent two-component PBE0, in a triple-zeta basis with spin–orbit core potentials on heavy atoms. A light degenerate radical has its first-order lowering instead, and a free F, Cl or Br atom has its hydride's shift plus that lowering (an atom's from the DFT code's built-in PBE atom)."}, "check_against_measurements": "This reaction counts as unchecked, as the check had too few cases like it. On 30 measured exchange enthalpies (nearly all the mean, per ligand, of replacing all of a centre's halides, methyls or hydrides with HF or water), ωB97M-V is off by a mean of 5 kJ/mol (11%), and passes the marks that were set beforehand.", "check_of_the_search": "Of 139 random reactions that were searched again, with 2.5 times the effort and other random starts, 0 of 263 species and 2 of 32 saddles came out over 4 kJ/mol lower. The largest fall in a barrier was 41 kJ/mol (13%). The reaction enthalpies moved by a mean of 0.1 kJ/mol (0.04%). That leaves out 1 whose repeat hadn't ended.", "products_less_reactants": {"enthalpy_at_298_K_kJ_per_mol": {"ωB97M-V": 34.1, "PBE0-D3(BJ)": 31.1, "r²SCAN-D4": 35.7, "ωB97M(2)": 35.5, "CCSD(T)": 33.4}, "agreement": "The 5 values agree on its sign. They span 5 kJ/mol, or 13% of ωB97M-V's.", "its_parts_kJ_per_mol": {"ωB97M-V electronic energy": 37.4, "spin–orbit shift": -2.5, "PBE0-D3(BJ) zero-point energy": 0.7, "heating to 298 K": -1.6}, "PBE0-D3(BJ)_entropy_at_298_K_J_per_mol_K": 32, "ωB97M-V_Gibbs_energy_at_1_bar_kJ_per_mol": {"298 K": 24, "500 K": 18, "700 K": 12}, "D3(BJ)_dispersion's_part_of_PBE0's_value_kJ_per_mol": 4.4}, "barrier": {"path": "One step, in the reactant's spin, in which one molecule of the co-reactant binds to the centre, and passes a hydrogen to the leaving ligand's donor atom. No other mechanism was searched, and one may be faster. Any complex of the two reactants isn't calculated here. Where a Lewis acid meets a base such as NH3 or H2O, the barrier from their complex can be higher by 100 kJ/mol or more.", "search": "It's the lowest found in 32 tries with the learned potential OrbMol-v2, refined in PBE0-D3(BJ). Only the potential's own saddle, which lies close by, was followed downhill to both sides.", "check_against_measurements": "This kind of step is unchecked, as the check had no such case. A check on 9 measured activation energies (of β-hydride elimination from alkyls of B, Al and Ga, and of the decay of SiH4, Si2H6 and GeH4) missed its marks, as only 5 gave a saddle in PBE0. With ωB97M-V added for such saddles, 9 of the same cases give one, and ωB97M-V is off by a mean of 10 kJ/mol (6.3%), and most on Si2H6, whose saddle lies under its products. Its changes between like molecules are 83% off, and too few are clear for a verdict.", "from_the_separate_reactants_to_the_saddle_without_tunnelling": {"enthalpy_at_298_K_kJ_per_mol": {"ωB97M-V": 36.7, "PBE0-D3(BJ)": 24.0, "r²SCAN-D4": 20.9, "ωB97M(2)": 39.4, "CCSD(T)": 38.8}, "agreement": "The 5 values agree on its sign. They span 19 kJ/mol, or 50% of ωB97M-V's.", "its_parts_kJ_per_mol": {"ωB97M-V electronic energy": 42.7, "spin–orbit shift": 1.5, "PBE0-D3(BJ) zero-point energy": -3.6, "heating to 298 K": -3.9}, "PBE0-D3(BJ)_entropy_at_298_K_J_per_mol_K": -143, "ωB97M-V_Gibbs_energy_at_1_bar_kJ_per_mol": {"298 K": 79, "500 K": 110, "700 K": 141}, "D3(BJ)_dispersion's_part_of_PBE0's_value_kJ_per_mol": -7.4}, "saddle_in_PBE0-D3(BJ)": {"imaginary_wavenumber_cm⁻¹": 880, "breaking": [{"bond": "N–H", "length_Å": 1.205, "order": 0.52}, {"bond": "Bi–O", "length_Å": 2.385, "order": 0.32}], "forming": [{"bond": "O–H", "length_Å": 1.285, "order": 0.34}, {"bond": "Bi–N", "length_Å": 2.267, "order": 0.59}], "moving_hydrogen's_intrinsic_charge_e": 0.34, "centre's_intrinsic_charge_e": 1.44, "atoms_Å": "Bi 0.000 0.000 0.000; C 0.882 1.658 2.369; O 1.254 0.596 1.524; H 0.411 1.286 3.287; H 1.783 2.211 2.653; H 0.194 2.364 1.891; C 0.613 2.938 -0.847; O -0.375 1.991 -0.581; H 1.471 2.867 -0.163; H 0.997 2.853 -1.873; H 0.196 3.946 -0.738; C 2.016 -2.552 1.099; O 1.358 -1.960 0.017; H 1.303 -3.081 1.743; H 2.540 -1.815 1.718; H 2.747 -3.291 0.748; N 1.827 -0.076 -1.339; H 1.942 -1.136 -0.778; H 2.485 0.642 -1.064; H 1.712 -0.067 -2.344"}}, "rates": {"method": "Transition-state theory for this one path, with no tunnelling or recrossing, for a free precursor molecule in 100 Pa of the co-reactant. It's capped where the step or its reverse would outrun the collisions of hard spheres 5 Å across. Where the two bind by over about 90 kJ/mol, most of the precursor can be held as their complex, and reacts more slowly than this. It's the forward rate alone, in the high-pressure limit, so a small molecule at a reactor's pressure can be far slower, and a surface far faster. The rates aren't checked against measurements, and an error of 10 kJ/mol changes one 8-fold at 300 °C. The methods share their entropies, whose error can be tenfold too, and isn't in the spread.", "200 °C": {"log10_of_the_rate_per_s": {"ωB97M-V": -1.7, "PBE0-D3(BJ)": -0.3, "r²SCAN-D4": 0.0, "ωB97M(2)": -2.0, "CCSD(T)": -1.9}, "spread_across_methods_in_powers_of_ten": 2.0, "in_ωB97M-V": {"set_by": "the saddle", "ΔH_kJ_per_mol": 37, "log10_of_the_prefactor_of_exp(−ΔH/RT)_per_s": 2.4}}, "300 °C": {"log10_of_the_rate_per_s": {"ωB97M-V": -1.0, "PBE0-D3(BJ)": 0.2, "r²SCAN-D4": 0.5, "ωB97M(2)": -1.2, "CCSD(T)": -1.2}, "spread_across_methods_in_powers_of_ten": 1.7, "in_ωB97M-V": {"set_by": "the saddle", "ΔH_kJ_per_mol": 38, "log10_of_the_prefactor_of_exp(−ΔH/RT)_per_s": 2.5}}, "400 °C": {"log10_of_the_rate_per_s": {"ωB97M-V": -0.5, "PBE0-D3(BJ)": 0.5, "r²SCAN-D4": 0.8, "ωB97M(2)": -0.7, "CCSD(T)": -0.6}, "spread_across_methods_in_powers_of_ten": 1.4, "in_ωB97M-V": {"set_by": "the saddle", "ΔH_kJ_per_mol": 39, "log10_of_the_prefactor_of_exp(−ΔH/RT)_per_s": 2.5}}}, "species": [{"species": "Bi(OMe)3", "name": "trimethoxobismuth", "formula": "C3H9BiO3", "spin": "singlet", "starts_relaxed": {"by the learned potential": 40, "by DFT, until clearly higher": 2}, "in_PBE0-D3(BJ)": {"bonds_to_the_centre": [{"ligand": "OMe", "count": 3, "distances_Å": {"Bi–O": 2.053}, "bond_order": 0.74, "relaxed_force_constant_N_per_m": 268, "ligand's_intrinsic_charge_e": -0.49}], "angles_degrees": {"O–Bi–O": [97]}, "centre's_charge_e": {"intrinsic": 1.48, "Bader": 1.81}, "dipole_moment_D": 0.54, "highest_filled_level_eV": -7.61, "orbital_gap_eV": 6.8, "zero_point_energy_kJ_per_mol": 326.5, "entropy_at_298_K_J_per_mol_K": 441, "strongest_harmonic_infrared_bands_[cm⁻¹,km/mol]": [[490, 192], [1088, 221], [1117, 280], [3004, 207], [3064, 121]], "atoms_Å": "Bi 0.000 0.000 0.000; C -0.066 1.315 2.754; O -0.443 0.190 1.995; H -0.724 1.377 3.625; H 0.967 1.230 3.112; H -0.156 2.249 2.190; C 1.844 2.428 -0.089; O 0.543 1.952 -0.334; H 1.979 2.704 0.964; H 2.614 1.695 -0.351; H 2.003 3.322 -0.698; C 2.579 -0.746 1.450; O 1.891 -0.769 0.223; H 1.921 -0.945 2.302; H 3.072 0.220 1.618; H 3.349 -1.521 1.426"}}, {"species": "NH3", "name": "ammonia", "formula": "H3N", "smiles": "N", "spin": "singlet"}, {"species": "Bi(NH2)(OMe)2", "name": "amidodimethoxobismuth", "formula": "C2H8BiNO2", "spin": "singlet", "starts_relaxed": {"by the learned potential": 32, "by DFT, until clearly higher": 3}, "in_PBE0-D3(BJ)": {"bonds_to_the_centre": [{"ligand": "NH2", "count": 1, "distances_Å": {"Bi–N": 2.11}, "bond_order": 0.91, "relaxed_force_constant_N_per_m": 230, "ligand's_intrinsic_charge_e": -0.36}, {"ligand": "OMe", "count": 1, "distances_Å": {"Bi–O": 2.068}, "bond_order": 0.71, "relaxed_force_constant_N_per_m": 260, "ligand's_intrinsic_charge_e": -0.51}, {"ligand": "OMe", "count": 1, "distances_Å": {"Bi–O": 2.054}, "bond_order": 0.74, "relaxed_force_constant_N_per_m": 267, "ligand's_intrinsic_charge_e": -0.49}], "angles_degrees": {"N–Bi–O": [89, 97], "O–Bi–O": [94]}, "centre's_charge_e": {"intrinsic": 1.36, "Bader": 1.68}, "dipole_moment_D": 2.21, "highest_filled_level_eV": -7.2, "orbital_gap_eV": 6.32, "zero_point_energy_kJ_per_mol": 282.7, "entropy_at_298_K_J_per_mol_K": 427, "strongest_harmonic_infrared_bands_[cm⁻¹,km/mol]": [[490, 76], [506, 94], [1090, 161], [1105, 186], [2985, 103]], "atoms_Å": "Bi 0.000 0.000 0.000; N -0.410 -1.536 1.387; H 0.333 -1.672 2.061; H -0.546 -2.410 0.889; C -0.411 -0.970 -2.819; O -0.062 -1.395 -1.526; H -0.571 -1.856 -3.438; H -1.335 -0.378 -2.832; H 0.382 -0.374 -3.292; C -2.991 -0.325 -0.186; O -1.944 0.612 -0.262; H -2.988 -0.869 0.765; H -3.936 0.219 -0.269; H -2.946 -1.059 -0.999"}}, {"species": "MeOH", "name": "methanol", "formula": "CH4O", "smiles": "CO", "spin": "singlet"}], "run_times": ["search over shapes, conformers and spins, with the learned potential OrbMol-v2, 4 runs (4 to 16 atoms): 11 to 233 s each on 4 vCPUs (AMD EPYC).", "PBE0-D3(BJ) relaxations and vibrations, in the DFT code, 2 runs (14 to 16 atoms): 293 to 323 s each on 8 vCPUs (AMD EPYC, Intel Xeon).", "single points in four functionals, with PBE0's charges and bond orders, in the DFT code, 3 runs (14 to 20 atoms): 102 to 163 s each on 8 vCPUs (AMD EPYC).", "PBE0-D3(BJ) relaxations and vibrations, in the DFT code, 2 runs (4 to 6 atoms): 7 to 16 s each on 4 vCPUs (AMD EPYC).", "single points in four functionals, with PBE0's charges and bond orders, in the DFT code, 2 runs (4 to 6 atoms): 15 to 20 s each on 4 vCPUs (AMD EPYC).", "PBE0 single points without and with spin–orbit coupling, in the DFT code, 2 runs (16 to 20 atoms): 15 to 21 s each on 8 vCPUs (AMD EPYC).", "CCSD(T) in a triple-zeta basis, and MP2 in a quadruple-zeta one, in the DFT code, 2 runs (14 to 16 atoms): 114 to 261 s each on 16 vCPUs (AMD EPYC).", "PBE0 single points without and with spin–orbit coupling, in the DFT code, 3 runs (4 to 14 atoms): 3 to 16 s each on 4 vCPUs (AMD EPYC).", "CCSD(T) in a triple-zeta basis, and MP2 in a quadruple-zeta one, in the DFT code, 2 runs (4 to 6 atoms): 3 to 5 s each on 4 vCPUs (AMD EPYC).", "search for the saddle point, with the learned potential OrbMol-v2 (20 atoms): 550 s on 4 vCPUs (AMD EPYC).", "PBE0-D3(BJ) saddle search and vibrations, in the DFT code (20 atoms): 226 s on 8 vCPUs (AMD EPYC).", "CCSD(T) in a triple-zeta basis, and MP2 in a quadruple-zeta one, in the DFT code (20 atoms): 445 s on 32 vCPUs (AMD EPYC)."]}